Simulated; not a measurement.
{"formula": "SrCrO3", "space_group": "P2_1/m", "property": "magnetic ordering temperature, exchange couplings and magnons", "method": {"name": "r²SCAN linear response, with a classical Monte Carlo", "program": "The DFT code and UppASD 6.0.2"}, "notes": ["The spins are turned slightly, with all the electrons free to relax, and the energy is mapped on E = −Σ J e·e over pairs of unit vectors, so a positive J favours parallel spins.", "The magnons are from linear spin-wave theory without anisotropy.", "The response leaves out the U with which the crystal was relaxed.", "The Curie–Weiss temperature is much rougher than an ordering temperature, and can have the wrong sign where couplings compete.", "A coupling's neighbours are the number of such pairs that an atom of its first site has, on average.", "With the same couplings, quantum spins S would have mean-field and Curie–Weiss temperatures (S + 1)/S times as large as these classical ones.", "An element's sites are numbered as they come in the structure.", "The remaining notes are on the crystal's structure and ground state.", "r²SCAN+U can choose the wrong magnetic order, or give one to a crystal that really has none.", "With a U, an order of the d orbitals can distort a crystal far more than it really does."], "caution": "Some of these results are doubtful; see the notes after them.", "values": {"neel_temperature_K": 201, "mean_field_temperature_K": 306, "curie_weiss_temperature_K": -128, "model_keeps_the_order": true, "magnon_bandwidth_meV": 116, "fastest_magnon_speed_km_per_s": 28, "slowest_magnon_speed_km_per_s": 17, "mean_spins_with_what_they_induce_μB": {"Cr1": 1.98, "Cr2": 1.85}, "chief_couplings": [{"pair": "Cr2–Cr2", "distance_Å": 2.54, "neighbours": 1, "spins": "parallel", "J_meV": 14.2}, {"pair": "Cr2–Cr2", "distance_Å": 5.23, "neighbours": 1, "spins": "opposed", "J_meV": -16.0}, {"pair": "Cr1–Cr2", "distance_Å": 3.7, "neighbours": 2, "spins": "parallel", "J_meV": 12.9}, {"pair": "Cr1–Cr2", "distance_Å": 3.79, "neighbours": 2, "spins": "opposed", "J_meV": -8.2}, {"pair": "Cr1–Cr2", "distance_Å": 3.84, "neighbours": 2, "spins": "opposed", "J_meV": -12.1}, {"pair": "Cr1–Cr1", "distance_Å": 5.43, "neighbours": 2, "spins": "opposed", "J_meV": -14.7}, {"pair": "Cr1–Cr1", "distance_Å": 5.43, "neighbours": 2, "spins": "opposed", "J_meV": -2.6}]}, "measured": ["Measured on SrCrO3 (tetragonal perovskite, P4/mmm): Néel temperature 40 K (approximate; minority tetragonal phase)."], "structure": {"cell": {"a": 5.43, "b": 13.416, "c": 5.435, "beta": 119.17}, "sites": [["Sr", "2e", 0.0028, 0.25, 0.9825], ["Sr", "4f", 0.3352, 0.0944, 0.6593], ["Cr", "2a", 0, 0, 0], ["Cr", "4f", 0.3335, 0.6553, 0.6802], ["O", "2e", 0.514, 0.25, 0.0087], ["O", "2e", 0.5188, 0.25, 0.4773], ["O", "2e", 0.974, 0.25, 0.4734], ["O", "4f", 0.159, 0.5811, 0.3274], ["O", "4f", 0.1599, 0.5806, 0.8346], ["O", "4f", 0.3402, 0.0817, 0.167]], "relaxed_in": "r²SCAN+U (U = 1 eV on Cr)", "starting_structure": "a calculated one from the Materials Project"}, "ground_state": {"method": "r²SCAN+U", "program": "dft", "energy_above_hull_meV_per_atom": 36, "magnetic_order": "antiferromagnetic"}, "notes_on_the_results": {"notes": ["In this calculation it is an insulator, with a gap of 0.18 eV. That is judged on a k-mesh, between whose points so narrow a gap may close.", "All of one atom's couplings add up to: Cr1 +94.7, Cr2 +68.9 meV. In such a sum each counts as positive where it favours this order. The model fades them out between 7 and 14 Å, and each sum is of the faded ones, though the chief couplings are given whole. In the model, parallel spins lie 55 meV per spin above this order, with the structure held.", "In the model this order is stable against every small turn, so no spiral, canting or other order lies lower.", "The response is on a k-mesh of 54 points, with a smearing of 0.05 eV. The DFT code warned that this smearing is too wide for a gap on that mesh, so the couplings may be far from those at 0 K.", "For Cr, Mn, Fe and Ni, r²SCAN's couplings are usually too strong (judging by Alaei et al., arXiv:2504.15764). Classical spins order too low, which partly hides that in the temperature.", "The remaining notes are on the crystal's structure and ground state.", "The crystal's relaxation began in space group P6_3/mmc with 30 atoms in the primitive cell, and didn't keep that symmetry.", "In our tests on oxides of tetravalent or pentavalent Cr, so narrow a gap in r²SCAN with a U was typically a quarter of HSE06's. So it may be several times too narrow, though the only one that we could set against measurement was too wide."]}, "run_times": {"this_property": ["r²SCAN single point (60 atoms, 24 k-points, spin-polarised, light settings): 41 s on 16 vCPUs (AMD EPYC).", "r²SCAN single point with exchange couplings (60 atoms, 54 k-points, spin-polarised): 10 min on 16 vCPUs (AMD EPYC).", "UppASD, classical Heisenberg Monte Carlo temperature scan with the model's ground state and spin waves (12 spins and 1,104 couplings per cell, supercells of some thousands of spins): 3.1 min on 2 vCPUs (AMD EPYC).", "Together these used 3.1 vCPU-hours."]}}